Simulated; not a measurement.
{"formula": "V3PN", "space_group": "Cmcm", "property": "electric field gradients and quadrupole couplings", "method": {"name": "r²SCAN", "program": "dft", "known_error": "In our tests on 74 crystals, 83 quadrupole couplings of various elements lay typically 10% from the measured ones, and within 25% four times in five, though small ones can be far off."}, "notes": ["The gradients are for atoms at rest. Vzz is the tensor's principal value of largest size. A coupling is the size of eQVzz/h, for the isotope's tabulated quadrupole moment Q (Stone, IAEA, INDC(NDS)-0833, 2021). A site's number counts its element's sites in the structure's order."], "caution": "Some of these results are doubtful; see the notes after them.", "structure": {"cell": {"a": 3.099, "b": 9.651, "c": 7.338}, "sites": [["V", "4c", 0, 0.0662, 0.25], ["V", "8f", 0, 0.3654, 0.0508], ["P", "4c", 0, 0.748, 0.25], ["N", "4a", 0, 0, 0]], "relaxed_in": "r²SCAN", "starting_structure": "a calculated one from the Materials Project"}, "values": {"sites": {"V1": {"Vzz_1e21_V_per_m2": -6.46, "asymmetry": 0.75, "Vzz_axis": "along c", "isotope": "51V", "quadrupole_coupling_size_MHz": 8.12, "highest_NQR_line_MHz": 1.64}, "V2": {"Vzz_1e21_V_per_m2": -1.64, "asymmetry": 0.57, "Vzz_axis": "at 83° to its shortest bond (to N)", "isotope": "51V", "quadrupole_coupling_size_MHz": 2.06, "highest_NQR_line_MHz": 0.426}, "P": {"Vzz_1e21_V_per_m2": -1.15, "asymmetry": 0.71}, "N": {"Vzz_1e21_V_per_m2": -1.68, "asymmetry": 0.39, "isotope": "14N", "quadrupole_coupling_size_MHz": 0.829, "highest_NQR_line_MHz": 0.703}}}, "ground_state": {"method": "r²SCAN", "program": "dft", "energy_above_hull_meV_per_atom": 17, "magnetic_order": "none"}, "notes_on_the_results": {"notes": ["By Löwdin's projections, V1's d orbitals hold 3.99 electrons, and dxy + dx²−y² − (dxz + dyz)/2 − dz² is +0.09, with z along the axis of Vzz; V2's d orbitals hold 4.03 electrons, and dxy + dx²−y² − (dxz + dyz)/2 − dz² is −0.25, with z along the axis of Vzz. These counts move charge from anions to cations, so they compare only between sites with like neighbours, and to about 0.03 electron. A positive imbalance makes Vzz more positive, but uneven p orbitals, which aren't counted, often outweigh it.", "At P and N, a coarser mesh of k-points may change the gradient by up to a quarter, or by 0.04 × 10²¹ V/m² where it is small."]}, "run_times": {"this_property": ["r²SCAN single point with electric field gradients, 2 runs (10 atoms): 7 s (1,800 k-points) and 10 s (3,456 k-points) on 16 vCPUs (AMD EPYC).", "r²SCAN single point (10 atoms, 800 k-points): 16 s on 4 vCPUs (AMD EPYC).", "Together these used 5.6 vCPU-minutes."]}}